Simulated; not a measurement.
{"material": "amorphous Ga₀.₆Si₀.₄O₁.₂₄N₀.₃₁ on 4H-SiC", "family": "amorphous insulators on GaN and silicon carbide", "design": {"channel": "4H-SiC", "host": "Ga", "guest": "Si", "share": 0.4, "nitrogen": 0.2}, "what": "one periodic stack of amorphous Ga₀.₆Si₀.₄O₁.₂₄N₀.₃₁ and 4H-SiC(0001), with two interfaces", "formula": "Ga27C120H24N15O66Si138", "method": "Quenched from the melt with the learned potential PET-MAD, and partly relaxed in r²SCAN with the channel's inner planes held. The barriers use this stack's line-up, HSE06 edges for the channel, and dielectric-dependent PBE0 edges for the vibrating glass. The channel is two mirrored halves, whose backs are capped with hydrogen and face each other across a gap.", "check_against_measurements": {"summary": "Barriers for holes were compared with 18 photoemission values from three groups, mostly of simple oxides on GaN. A change of insulator within one group's values was 0.63 eV off, against 1.03 eV for predicting no change, but among the metal oxides alone it was hardly better than predicting no change. Barriers for electrons failed the same check (1.6 eV off, no better than no change), and oxynitrides, the interface's own dipole and the other properties are unchecked.", "properties": {"barrier for holes": {"bar": "missed, with an error in a change of 0.63 eV, where 0.5 was allowed and predicting no change gives 1.03", "least_change_taken_as_resolved": "0.65 eV"}}, "failed": {"barrier for electrons": "an error in a change of 1.63 eV, against a bar of 0.50 and 1.60 for predicting no change"}}, "known_limit": "Against 12 measured cases on GaN and SiC, ten of this method's conduction edges were within about 0.8 eV, as often high as low. MgO's was about 3 eV too low, and that of an oxide of Al and Ti 1.5 eV too high. So a change in the barrier for electrons between insulators was no better than predicting none.", "caveats": ["By our own rule, a cell is partly crystallised if its cations' strongest Bragg peak is over half a perfect crystal's. Glassy ones have 0.15 to 0.4 of it, and some lie between.", "The hybrid's gaps of these glasses can miss those of real films by about 2 eV either way. Silica's is 9.9 eV against a measured 8.9 (Afanas'ev and Stesmans, 2000), and MgO's barriers on GaN are 2.3 eV for holes and 0.1 for electrons, against a measured 1.2 and 2.8 (Supardan and colleagues, 2019)."], "quench_ps": 14.1, "partly_crystallised": false, "strongest_bragg_peak_of_the_cations": 0.319, "barriers_ev": {"electrons": 0.103, "holes": 1.894}, "r2scan_gap_at_one_k_point_ev": 2.044, "largest_force_left_ev_angstrom": 0.078, "structure_from_learned_potential": {"lattice_angstrom": [[9.228, 5.328, 0.0], [-9.228, 5.328, 0.0], [0.0, 0.0, 46.635]], "sites_fractional": [["Si", 0.9966, 0.4942, 0.5906], ["Si", 0.159, 0.832, 0.5878], ["Si", 0.9942, 0.9983, 0.5855], ["Si", 0.1677, 0.3358, 0.5878], ["Si", 0.3356, 0.6676, 0.5881], ["Si", 0.3274, 0.1644, 0.5869], ["Si", 0.4973, 0.4982, 0.5859], ["Si", 0.6696, 0.8394, 0.5885], ["Si", 0.4928, 0.9977, 0.5882], ["Si", 0.6593, 0.3255, 0.5892], ["Si", 0.8241, 0.6599, 0.5894], ["Si", 0.8348, 0.1646, 0.5882], ["C", 0.1639, 0.6647, 0.5761], ["C", 0.3269, 0.9972, 0.5735], ["C", 0.163, 0.167, 0.5739], ["C", 0.3318, 0.4999, 0.5737], ["C", 0.4999, 0.8347, 0.5748], ["C", 0.4972, 0.3316, 0.5736], ["C", 0.6634, 0.6677, 0.5747], ["C", 0.8311, 0.0007, 0.5728], ["C", 0.6653, 0.1635, 0.5754], ["C", 0.8296, 0.4953, 0.5761], ["C", 0.9916, 0.8284, 0.5745], ["C", 0.9995, 0.3324, 0.5748], ["Si", 0.166, 0.6662, 0.5346], ["Si", 0.3321, 0.9992, 0.5336], ["Si", 0.1663, 0.1672, 0.5335], ["Si", 0.3328, 0.4999, 0.5334], ["Si", 0.5001, 0.8338, 0.5341], ["Si", 0.5, 0.3331, 0.5335], ["Si", 0.6664, 0.6671, 0.5339], ["Si", 0.8325, 0.0003, 0.5331], ["Si", 0.6666, 0.1663, 0.5344], ["Si", 0.8327, 0.4989, 0.5348], ["Si", 0.9982, 0.8318, 0.5338], ["Si", 0.9998, 0.3332, 0.534], ["C", 0.1667, 0.5, 0.5203], ["C", 0.3333, 0.8333, 0.5203], ["C", 0.1667, 1.0, 0.5203], ["C", 0.3333, 0.3333, 0.5203], ["C", 0.5, 0.6667, 0.5203], ["C", 0.5, 0.1667, 0.5203], ["C", 0.6667, 0.5, 0.5203], ["C", 0.8333, 0.8333, 0.5203], ["C", 0.6667, 1.0, 0.5203], ["C", 0.8333, 0.3333, 0.5203], ["C", 0.0, 0.6667, 0.5203], ["C", 0.0, 0.1667, 0.5203], ["Si", 0.1667, 0.5, 0.4797], ["Si", 0.3333, 0.8333, 0.4797], ["Si", 0.1667, 1.0, 0.4797], ["Si", 0.3333, 0.3333, 0.4797], ["Si", 0.5, 0.6667, 0.4797], ["Si", 0.5, 0.1667, 0.4797], ["Si", 0.6667, 0.5, 0.4797], ["Si", 0.8333, 0.8333, 0.4797], ["Si", 0.6667, 1.0, 0.4797], ["Si", 0.8333, 0.3333, 0.4797], ["Si", 0.0, 0.6667, 0.4797], ["Si", 0.0, 0.1667, 0.4797], ["C", 0.1667, 0.6667, 0.4661], ["C", 0.3333, 0.0, 0.4661], ["C", 0.1667, 0.1667, 0.4661], ["C", 0.3333, 0.5, 0.4661], ["C", 0.5, 0.8333, 0.4661], ["C", 0.5, 0.3333, 0.4661], ["C", 0.6667, 0.6667, 0.4661], ["C", 0.8333, 0.0, 0.4661], ["C", 0.6667, 0.1667, 0.4661], ["C", 0.8333, 0.5, 0.4661], ["C", 0.0, 0.8333, 0.4661], ["C", 0.0, 0.3333, 0.4661], ["Si", 0.1667, 0.6667, 0.4257], ["Si", 0.3333, 0.0, 0.4257], ["Si", 0.1667, 0.1667, 0.4257], ["Si", 0.3333, 0.5, 0.4257], ["Si", 0.5, 0.8333, 0.4257], ["Si", 0.5, 0.3333, 0.4257], ["Si", 0.6667, 0.6667, 0.4257], ["Si", 0.8333, 0.0, 0.4257], ["Si", 0.6667, 0.1667, 0.4257], ["Si", 0.8333, 0.5, 0.4257], ["Si", 0.0, 0.8333, 0.4257], ["Si", 0.0, 0.3333, 0.4257], ["C", 1.0, 0.5, 0.4123], ["C", 0.1667, 0.8333, 0.4123], ["C", 0.0, 0.0, 0.4123], ["C", 0.1667, 0.3333, 0.4123], ["C", 0.3333, 0.6667, 0.4123], ["C", 0.3333, 0.1667, 0.4123], ["C", 0.5, 0.5, 0.4123], ["C", 0.6667, 0.8333, 0.4123], ["C", 0.5, 1.0, 0.4123], ["C", 0.6667, 0.3333, 0.4123], ["C", 0.8333, 0.6667, 0.4123], ["C", 0.8333, 0.1667, 0.4123], ["Si", 1.0, 0.5, 0.3717], ["Si", 0.1667, 0.8333, 0.3717], ["Si", 0.0, 0.0, 0.3717], ["Si", 0.1667, 0.3333, 0.3717], ["Si", 0.3333, 0.6667, 0.3717], ["Si", 0.3333, 0.1667, 0.3717], ["Si", 0.5, 0.5, 0.3717], ["Si", 0.6667, 0.8333, 0.3717], ["Si", 0.5, 1.0, 0.3717], ["Si", 0.6667, 0.3333, 0.3717], ["Si", 0.8333, 0.6667, 0.3717], ["Si", 0.8333, 0.1667, 0.3717], ["C", 0.1667, 0.6667, 0.3581], ["C", 0.3333, 0.0, 0.3581], ["C", 0.1667, 0.1667, 0.3581], ["C", 0.3333, 0.5, 0.3581], ["C", 0.5, 0.8333, 0.3581], ["C", 0.5, 0.3333, 0.3581], ["C", 0.6667, 0.6667, 0.3581], ["C", 0.8333, 0.0, 0.3581], ["C", 0.6667, 0.1667, 0.3581], ["C", 0.8333, 0.5, 0.3581], ["C", 0.0, 0.8333, 0.3581], ["C", 0.0, 0.3333, 0.3581], ["H", 0.1667, 0.6667, 0.3352], ["H", 0.3333, 0.0, 0.3352], ["H", 0.1667, 0.1667, 0.3352], ["H", 0.3333, 0.5, 0.3352], ["H", 0.5, 0.8333, 0.3352], ["H", 0.5, 0.3333, 0.3352], ["H", 0.6667, 0.6667, 0.3352], ["H", 0.8333, 0.0, 0.3352], ["H", 0.6667, 0.1667, 0.3352], ["H", 0.8333, 0.5, 0.3352], ["H", 0.0, 0.8333, 0.3352], ["H", 0.0, 0.3333, 0.3352], ["Si", 0.0082, 0.5075, 0.998], ["Si", 0.1704, 0.8396, 0.0004], ["Si", 0.0031, 0.0052, 0.9998], ["Si", 0.1712, 0.3371, 0.0016], ["Si", 0.3371, 0.6699, 0.0015], ["Si", 0.3353, 0.1674, 0.0003], ["Si", 0.4989, 0.5046, 0.9993], ["Si", 0.67, 0.8403, 0.9991], ["Si", 0.4986, 0.0025, 0.0009], ["Si", 0.673, 0.3388, 0.9983], ["Si", 0.8343, 0.6714, 0.9995], ["Si", 0.8366, 0.1717, 0.0019], ["C", 0.1696, 0.6713, 0.0128], ["C", 0.3347, 0.0033, 0.0152], ["C", 0.1699, 0.1695, 0.0136], ["C", 0.3362, 0.5031, 0.0151], ["C", 0.5031, 0.8377, 0.0133], ["C", 0.5042, 0.3383, 0.0115], ["C", 0.6664, 0.6705, 0.0125], ["C", 0.8359, 0.0045, 0.0137], ["C", 0.6683, 0.1707, 0.013], ["C", 0.8383, 0.5048, 0.0125], ["C", 0.0014, 0.8369, 0.0128], ["C", 0.0035, 0.3387, 0.0134], ["Si", 0.1664, 0.6671, 0.0538], ["Si", 0.3333, 0.0004, 0.0547], ["Si", 0.1672, 0.1668, 0.0541], ["Si", 0.3342, 0.5005, 0.0547], ["Si", 0.5007, 0.834, 0.054], ["Si", 0.5012, 0.3346, 0.0533], ["Si", 0.6662, 0.6671, 0.0535], ["Si", 0.8336, 0.0006, 0.0541], ["Si", 0.6667, 0.1677, 0.0539], ["Si", 0.8344, 0.5009, 0.0534], ["Si", 0.0002, 0.8338, 0.0537], ["Si", 0.0006, 0.3346, 0.0541], ["C", 0.1667, 0.5, 0.0674], ["C", 0.3333, 0.8333, 0.0674], ["C", 0.1667, 1.0, 0.0674], ["C", 0.3333, 0.3333, 0.0674], ["C", 0.5, 0.6667, 0.0674], ["C", 0.5, 0.1667, 0.0674], ["C", 0.6667, 0.5, 0.0674], ["C", 0.8333, 0.8333, 0.0674], ["C", 0.6667, 1.0, 0.0674], ["C", 0.8333, 0.3333, 0.0674], ["C", 0.0, 0.6667, 0.0674], ["C", 0.0, 0.1667, 0.0674], ["Si", 0.1667, 0.5, 0.108], ["Si", 0.3333, 0.8333, 0.108], ["Si", 0.1667, 1.0, 0.108], ["Si", 0.3333, 0.3333, 0.108], ["Si", 0.5, 0.6667, 0.108], ["Si", 0.5, 0.1667, 0.108], ["Si", 0.6667, 0.5, 0.108], ["Si", 0.8333, 0.8333, 0.108], ["Si", 0.6667, 1.0, 0.108], ["Si", 0.8333, 0.3333, 0.108], ["Si", 0.0, 0.6667, 0.108], ["Si", 0.0, 0.1667, 0.108], ["C", 0.1667, 0.6667, 0.1215], ["C", 0.3333, 0.0, 0.1215], ["C", 0.1667, 0.1667, 0.1215], ["C", 0.3333, 0.5, 0.1215], ["C", 0.5, 0.8333, 0.1215], ["C", 0.5, 0.3333, 0.1215], ["C", 0.6667, 0.6667, 0.1215], ["C", 0.8333, 0.0, 0.1215], ["C", 0.6667, 0.1667, 0.1215], ["C", 0.8333, 0.5, 0.1215], ["C", 0.0, 0.8333, 0.1215], ["C", 0.0, 0.3333, 0.1215], ["Si", 0.1667, 0.6667, 0.162], ["Si", 0.3333, 0.0, 0.162], ["Si", 0.1667, 0.1667, 0.162], ["Si", 0.3333, 0.5, 0.162], ["Si", 0.5, 0.8333, 0.162], ["Si", 0.5, 0.3333, 0.162], ["Si", 0.6667, 0.6667, 0.162], ["Si", 0.8333, 0.0, 0.162], ["Si", 0.6667, 0.1667, 0.162], ["Si", 0.8333, 0.5, 0.162], ["Si", 0.0, 0.8333, 0.162], ["Si", 0.0, 0.3333, 0.162], ["C", 1.0, 0.5, 0.1754], ["C", 0.1667, 0.8333, 0.1754], ["C", 0.0, 0.0, 0.1754], ["C", 0.1667, 0.3333, 0.1754], ["C", 0.3333, 0.6667, 0.1754], ["C", 0.3333, 0.1667, 0.1754], ["C", 0.5, 0.5, 0.1754], ["C", 0.6667, 0.8333, 0.1754], ["C", 0.5, 1.0, 0.1754], ["C", 0.6667, 0.3333, 0.1754], ["C", 0.8333, 0.6667, 0.1754], ["C", 0.8333, 0.1667, 0.1754], ["Si", 1.0, 0.5, 0.216], ["Si", 0.1667, 0.8333, 0.216], ["Si", 0.0, 0.0, 0.216], ["Si", 0.1667, 0.3333, 0.216], ["Si", 0.3333, 0.6667, 0.216], ["Si", 0.3333, 0.1667, 0.216], ["Si", 0.5, 0.5, 0.216], ["Si", 0.6667, 0.8333, 0.216], ["Si", 0.5, 1.0, 0.216], ["Si", 0.6667, 0.3333, 0.216], ["Si", 0.8333, 0.6667, 0.216], ["Si", 0.8333, 0.1667, 0.216], ["C", 0.1667, 0.6667, 0.2295], ["C", 0.3333, 0.0, 0.2295], ["C", 0.1667, 0.1667, 0.2295], ["C", 0.3333, 0.5, 0.2295], ["C", 0.5, 0.8333, 0.2295], ["C", 0.5, 0.3333, 0.2295], ["C", 0.6667, 0.6667, 0.2295], ["C", 0.8333, 0.0, 0.2295], ["C", 0.6667, 0.1667, 0.2295], ["C", 0.8333, 0.5, 0.2295], ["C", 0.0, 0.8333, 0.2295], ["C", 0.0, 0.3333, 0.2295], ["H", 0.1667, 0.6667, 0.2524], ["H", 0.3333, 0.0, 0.2524], ["H", 0.1667, 0.1667, 0.2524], ["H", 0.3333, 0.5, 0.2524], ["H", 0.5, 0.8333, 0.2524], ["H", 0.5, 0.3333, 0.2524], ["H", 0.6667, 0.6667, 0.2524], ["H", 0.8333, 0.0, 0.2524], ["H", 0.6667, 0.1667, 0.2524], ["H", 0.8333, 0.5, 0.2524], ["H", 0.0, 0.8333, 0.2524], ["H", 0.0, 0.3333, 0.2524], ["Si", 0.3505, 0.5099, 0.6374], ["O", 0.2685, 0.506, 0.9204], ["Ga", 0.4902, 0.0231, 0.8971], ["O", 0.7703, 0.5458, 0.9043], ["Ga", 0.0025, 0.0064, 0.6962], ["N", 0.656, 0.0269, 0.7235], ["O", 0.8626, 0.8819, 0.6656], ["Ga", 0.1015, 0.514, 0.9235], ["O", 0.4766, 0.0014, 0.9662], ["O", 0.4625, 0.9042, 0.6808], ["O", 0.1868, 0.1622, 0.709], ["O", 0.2998, 0.6359, 0.7106], ["Si", 0.3351, 0.0033, 0.9523], ["Ga", 0.5021, 0.8204, 0.848], ["Si", 0.7576, 0.9887, 0.7468], ["Si", 0.7021, 0.1867, 0.8479], ["Ga", 0.8852, 0.4909, 0.7512], ["O", 0.8807, 0.5185, 0.79], ["Ga", 0.1104, 0.5979, 0.6935], ["O", 0.3431, 0.2217, 0.7705], ["O", 0.7036, 0.8212, 0.7527], ["O", 0.8262, 0.1591, 0.867], ["Si", 0.371, 0.2792, 0.8045], ["O", 0.1455, 0.9593, 0.6719], ["O", 0.6803, 0.8603, 0.9642], ["O", 0.9013, 0.079, 0.9111], ["O", 0.741, 0.0247, 0.6692], ["Si", 0.1485, 0.011, 0.8417], ["O", 0.3339, 0.1458, 0.9655], ["N", 0.0029, 0.4906, 0.9606], ["O", 0.8249, 0.6754, 0.9646], ["O", 0.0136, 0.9034, 0.8215], ["Ga", 0.3114, 0.0823, 0.6999], ["O", 0.2899, 0.1349, 0.8245], ["Si", 0.6132, 0.9313, 0.6916], ["O", 0.4869, 0.4949, 0.6224], ["N", 0.1883, 0.3506, 0.6266], ["O", 0.6911, 0.3004, 0.7043], ["Ga", 0.3981, 0.8293, 0.6457], ["O", 0.2131, 0.7393, 0.6656], ["Ga", 0.8175, 0.7036, 0.6787], ["N", 0.892, 0.341, 0.9141], ["O", 0.5416, 0.3743, 0.8118], ["Ga", 0.9093, 0.0124, 0.8717], ["O", 0.9154, 0.8134, 0.7122], ["O", 0.475, 0.5043, 0.9631], ["N", 0.3578, 0.6618, 0.6246], ["O", 0.5675, 0.1536, 0.8682], ["O", 0.342, 0.0039, 0.9184], ["O", 0.9932, 0.4719, 0.6252], ["Si", 0.4671, 0.1489, 0.6381], ["Si", 0.6903, 0.1983, 0.7302], ["O", 0.8636, 0.3045, 0.7408], ["Ga", 0.8426, 0.0018, 0.9478], ["O", 0.1913, 0.8589, 0.9653], ["O", 0.4484, 0.1527, 0.6719], ["N", 0.6247, 0.3029, 0.6256], ["Ga", 0.2235, 0.5727, 0.7477], ["Ga", 0.2241, 0.7705, 0.8687], ["N", 0.5264, 0.6756, 0.8324], ["O", 0.0123, 0.1429, 0.6647], ["N", 0.32, 0.6581, 0.7811], ["O", 0.9435, 0.7746, 0.7653], ["Ga", 0.0039, 0.2793, 0.7194], ["Ga", 0.6522, 0.4722, 0.6421], ["Si", 0.6194, 0.0599, 0.7972], ["O", 0.4477, 0.5193, 0.728], ["O", 0.9676, 0.6681, 0.671], ["Ga", 0.746, 0.5214, 0.9417], ["O", 0.9994, 0.016, 0.9652], ["Ga", 0.9659, 0.7334, 0.8026], ["N", 0.6524, 0.5206, 0.6803], ["Ga", 0.312, 0.3163, 0.7354], ["Ga", 0.0095, 0.3299, 0.6458], ["O", 0.8007, 0.3781, 0.852], ["Ga", 0.7305, 0.4288, 0.8162], ["Si", 0.4346, 0.6099, 0.7017], ["O", 0.7013, 0.8729, 0.6229], ["O", 0.6312, 0.0042, 0.8317], ["Si", 0.8484, 0.3342, 0.9505], ["N", 0.0673, 0.6124, 0.7339], ["N", 0.28, 0.9651, 0.7322], ["O", 0.7969, 0.6396, 0.6241], ["O", 0.9886, 0.0106, 0.6207], ["N", 0.4409, 0.97, 0.79], ["O", 0.3046, 0.7583, 0.8323], ["O", 0.861, 0.16, 0.624], ["Ga", 0.3915, 0.5719, 0.8049], ["O", 0.4158, 0.836, 0.8818], ["O", 0.1649, 0.3728, 0.7424], ["Si", 0.8384, 0.9972, 0.6441], ["O", 0.1337, 0.8279, 0.6226], ["O", 0.8095, 0.6268, 0.8302], ["O", 0.3743, 0.5164, 0.6716], ["O", 0.7292, 0.5202, 0.7356], ["O", 0.0282, 0.394, 0.6853], ["O", 0.2976, 0.3796, 0.8065], ["Si", 0.6219, 0.4074, 0.7082], ["Ga", 0.116, 0.8076, 0.7459], ["N", 0.6988, 0.3445, 0.9608], ["O", 0.5865, 0.7639, 0.6971], ["Si", 0.8139, 0.1659, 0.9022], ["O", 0.3371, 0.6503, 0.9667], ["O", 0.6972, 0.2248, 0.8127], ["O", 0.4591, 0.2896, 0.7186], ["O", 0.7425, 0.0508, 0.7781], ["O", 0.1567, 0.7868, 0.7882], ["O", 0.8403, 0.1828, 0.965], ["O", 0.0908, 0.0988, 0.8617], ["Ga", 0.789, 0.7216, 0.7418], ["O", 0.6024, 0.1999, 0.7582], ["Si", 0.308, 0.7956, 0.7972], ["Ga", 0.8714, 0.4766, 0.8859], ["Ga", 0.7041, 0.7066, 0.8416], ["O", 0.6585, 0.0698, 0.9163], ["O", 0.7507, 0.8436, 0.8689], ["Si", 0.1085, 0.8044, 0.6566], ["Si", 0.3248, 0.5033, 0.9524], ["Ga", 0.4006, 0.0778, 0.7614], ["O", 0.081, 0.6078, 0.8898], ["Ga", 0.1617, 0.1534, 0.6402], ["N", 0.3221, 0.159, 0.6234], ["N", 0.4711, 0.9999, 0.6243], ["O", 0.1918, 0.3555, 0.9667], ["O", 0.9196, 0.0783, 0.7293], ["O", 0.1896, 0.9148, 0.8625]]}, "structure_after_r2scan": {"lattice_angstrom": [[9.228, 5.328, 0.0], [-9.228, 5.328, 0.0], [0.0, 0.0, 46.635]], "sites_fractional": [["Si", 0.9967, 0.493, 0.5902], ["Si", 0.1596, 0.83, 0.5878], ["Si", 0.9951, 0.9971, 0.5854], ["Si", 0.1678, 0.3343, 0.5875], ["Si", 0.3364, 0.6662, 0.588], ["Si", 0.3282, 0.1629, 0.5868], ["Si", 0.4979, 0.497, 0.5857], ["Si", 0.6708, 0.8379, 0.5883], ["Si", 0.4934, 0.9959, 0.588], ["Si", 0.6596, 0.3241, 0.5888], ["Si", 0.8244, 0.6582, 0.5893], ["Si", 0.8352, 0.1631, 0.5881], ["C", 0.1647, 0.6636, 0.576], ["C", 0.3275, 0.9959, 0.5735], ["C", 0.1637, 0.1658, 0.5739], ["C", 0.3321, 0.4985, 0.5736], ["C", 0.5007, 0.8333, 0.5748], ["C", 0.4976, 0.3306, 0.5734], ["C", 0.6638, 0.6664, 0.5747], ["C", 0.8322, 0.9997, 0.5728], ["C", 0.666, 0.162, 0.5753], ["C", 0.8302, 0.4943, 0.5759], ["C", 0.9926, 0.8275, 0.5746], ["C", 0.9996, 0.331, 0.5747], ["Si", 0.1662, 0.666, 0.5346], ["Si", 0.3321, 0.9989, 0.5336], ["Si", 0.1664, 0.1669, 0.5334], ["Si", 0.3329, 0.4997, 0.5333], ["Si", 0.5003, 0.8336, 0.5341], ["Si", 0.4999, 0.3329, 0.5335], ["Si", 0.6664, 0.667, 0.5339], ["Si", 0.8327, 0.0001, 0.5331], ["Si", 0.6669, 0.1659, 0.5343], ["Si", 0.8328, 0.4987, 0.5347], ["Si", 0.9982, 0.8316, 0.5339], ["Si", 0.9998, 0.3328, 0.534], ["C", 0.1667, 0.5, 0.5203], ["C", 0.3333, 0.8333, 0.5203], ["C", 0.1667, 1.0, 0.5203], ["C", 0.3333, 0.3333, 0.5203], ["C", 0.5, 0.6667, 0.5203], ["C", 0.5, 0.1667, 0.5203], ["C", 0.6667, 0.5, 0.5203], ["C", 0.8333, 0.8333, 0.5203], ["C", 0.6667, 1.0, 0.5203], ["C", 0.8333, 0.3333, 0.5203], ["C", 0.0, 0.6667, 0.5203], ["C", 0.0, 0.1667, 0.5203], ["Si", 0.1667, 0.5, 0.4797], ["Si", 0.3333, 0.8333, 0.4797], ["Si", 0.1667, 1.0, 0.4797], ["Si", 0.3333, 0.3333, 0.4797], ["Si", 0.5, 0.6667, 0.4797], ["Si", 0.5, 0.1667, 0.4797], ["Si", 0.6667, 0.5, 0.4797], ["Si", 0.8333, 0.8333, 0.4797], ["Si", 0.6667, 1.0, 0.4797], ["Si", 0.8333, 0.3333, 0.4797], ["Si", 0.0, 0.6667, 0.4797], ["Si", 0.0, 0.1667, 0.4797], ["C", 0.1667, 0.6667, 0.4661], ["C", 0.3333, 0.0, 0.4661], ["C", 0.1667, 0.1667, 0.4661], ["C", 0.3333, 0.5, 0.4661], ["C", 0.5, 0.8333, 0.4661], ["C", 0.5, 0.3333, 0.4661], ["C", 0.6667, 0.6667, 0.4661], ["C", 0.8333, 0.0, 0.4661], ["C", 0.6667, 0.1667, 0.4661], ["C", 0.8333, 0.5, 0.4661], ["C", 0.0, 0.8333, 0.4661], ["C", 0.0, 0.3333, 0.4661], ["Si", 0.1667, 0.6667, 0.4257], ["Si", 0.3333, 0.0, 0.4257], ["Si", 0.1667, 0.1667, 0.4257], ["Si", 0.3333, 0.5, 0.4257], ["Si", 0.5, 0.8333, 0.4257], ["Si", 0.5, 0.3333, 0.4257], ["Si", 0.6667, 0.6667, 0.4257], ["Si", 0.8333, 0.0, 0.4257], ["Si", 0.6667, 0.1667, 0.4257], ["Si", 0.8333, 0.5, 0.4257], ["Si", 0.0, 0.8333, 0.4257], ["Si", 0.0, 0.3333, 0.4257], ["C", 1.0, 0.5, 0.4123], ["C", 0.1667, 0.8333, 0.4123], ["C", 0.0, 0.0, 0.4123], ["C", 0.1667, 0.3333, 0.4123], ["C", 0.3333, 0.6667, 0.4123], ["C", 0.3333, 0.1667, 0.4123], ["C", 0.5, 0.5, 0.4123], ["C", 0.6667, 0.8333, 0.4123], ["C", 0.5, 1.0, 0.4123], ["C", 0.6667, 0.3333, 0.4123], ["C", 0.8333, 0.6667, 0.4123], ["C", 0.8333, 0.1667, 0.4123], ["Si", 1.0, 0.5, 0.3717], ["Si", 0.1667, 0.8333, 0.3717], ["Si", 0.0, 0.0, 0.3717], ["Si", 0.1667, 0.3333, 0.3717], ["Si", 0.3333, 0.6667, 0.3717], ["Si", 0.3333, 0.1667, 0.3717], ["Si", 0.5, 0.5, 0.3717], ["Si", 0.6667, 0.8333, 0.3717], ["Si", 0.5, 1.0, 0.3717], ["Si", 0.6667, 0.3333, 0.3717], ["Si", 0.8333, 0.6667, 0.3717], ["Si", 0.8333, 0.1667, 0.3717], ["C", 0.1667, 0.6667, 0.3581], ["C", 0.3333, 0.0, 0.3581], ["C", 0.1667, 0.1667, 0.3581], ["C", 0.3333, 0.5, 0.3581], ["C", 0.5, 0.8333, 0.3581], ["C", 0.5, 0.3333, 0.3581], ["C", 0.6667, 0.6667, 0.3581], ["C", 0.8333, 0.0, 0.3581], ["C", 0.6667, 0.1667, 0.3581], ["C", 0.8333, 0.5, 0.3581], ["C", 0.0, 0.8333, 0.3581], ["C", 0.0, 0.3333, 0.3581], ["H", 0.1667, 0.6667, 0.3352], ["H", 0.3333, 0.0, 0.3352], ["H", 0.1667, 0.1667, 0.3352], ["H", 0.3333, 0.5, 0.3352], ["H", 0.5, 0.8333, 0.3352], ["H", 0.5, 0.3333, 0.3352], ["H", 0.6667, 0.6667, 0.3352], ["H", 0.8333, 0.0, 0.3352], ["H", 0.6667, 0.1667, 0.3352], ["H", 0.8333, 0.5, 0.3352], ["H", 0.0, 0.8333, 0.3352], ["H", 0.0, 0.3333, 0.3352], ["Si", 0.0071, 0.5051, 0.9979], ["Si", 0.1702, 0.8379, 0.0002], ["Si", 0.0031, 0.0033, 0.9999], ["Si", 0.1706, 0.3351, 0.0015], ["Si", 0.3363, 0.6681, 0.0013], ["Si", 0.3348, 0.166, 0.0001], ["Si", 0.4987, 0.5028, 0.9993], ["Si", 0.669, 0.8381, 0.9991], ["Si", 0.4985, 0.0007, 0.0008], ["Si", 0.6723, 0.3364, 0.9981], ["Si", 0.8335, 0.6695, 0.9992], ["Si", 0.8361, 0.1693, 0.0019], ["C", 0.1692, 0.6698, 0.0126], ["C", 0.3345, 0.0019, 0.0151], ["C", 0.1697, 0.1681, 0.0135], ["C", 0.3356, 0.5017, 0.015], ["C", 0.5023, 0.8357, 0.0132], ["C", 0.5036, 0.3365, 0.0113], ["C", 0.6662, 0.6689, 0.0125], ["C", 0.8356, 0.0027, 0.0137], ["C", 0.6679, 0.1686, 0.0129], ["C", 0.8377, 0.5033, 0.0124], ["C", 0.0013, 0.835, 0.0127], ["C", 0.003, 0.3367, 0.0134], ["Si", 0.1663, 0.6668, 0.0537], ["Si", 0.3331, 0.0001, 0.0545], ["Si", 0.1672, 0.1665, 0.054], ["Si", 0.3341, 0.5003, 0.0546], ["Si", 0.5004, 0.8336, 0.0539], ["Si", 0.501, 0.3342, 0.0532], ["Si", 0.666, 0.6668, 0.0535], ["Si", 0.8335, 0.0002, 0.0541], ["Si", 0.6665, 0.1672, 0.0539], ["Si", 0.8343, 0.5006, 0.0533], ["Si", 0.0002, 0.8334, 0.0536], ["Si", 0.0005, 0.3343, 0.054], ["C", 0.1667, 0.5, 0.0674], ["C", 0.3333, 0.8333, 0.0674], ["C", 0.1667, 1.0, 0.0674], ["C", 0.3333, 0.3333, 0.0674], ["C", 0.5, 0.6667, 0.0674], ["C", 0.5, 0.1667, 0.0674], ["C", 0.6667, 0.5, 0.0674], ["C", 0.8333, 0.8333, 0.0674], ["C", 0.6667, 1.0, 0.0674], ["C", 0.8333, 0.3333, 0.0674], ["C", 0.0, 0.6667, 0.0674], ["C", 0.0, 0.1667, 0.0674], ["Si", 0.1667, 0.5, 0.108], ["Si", 0.3333, 0.8333, 0.108], ["Si", 0.1667, 1.0, 0.108], ["Si", 0.3333, 0.3333, 0.108], ["Si", 0.5, 0.6667, 0.108], ["Si", 0.5, 0.1667, 0.108], ["Si", 0.6667, 0.5, 0.108], ["Si", 0.8333, 0.8333, 0.108], ["Si", 0.6667, 1.0, 0.108], ["Si", 0.8333, 0.3333, 0.108], ["Si", 0.0, 0.6667, 0.108], ["Si", 0.0, 0.1667, 0.108], ["C", 0.1667, 0.6667, 0.1215], ["C", 0.3333, 0.0, 0.1215], ["C", 0.1667, 0.1667, 0.1215], ["C", 0.3333, 0.5, 0.1215], ["C", 0.5, 0.8333, 0.1215], ["C", 0.5, 0.3333, 0.1215], ["C", 0.6667, 0.6667, 0.1215], ["C", 0.8333, 0.0, 0.1215], ["C", 0.6667, 0.1667, 0.1215], ["C", 0.8333, 0.5, 0.1215], ["C", 0.0, 0.8333, 0.1215], ["C", 0.0, 0.3333, 0.1215], ["Si", 0.1667, 0.6667, 0.162], ["Si", 0.3333, 0.0, 0.162], ["Si", 0.1667, 0.1667, 0.162], ["Si", 0.3333, 0.5, 0.162], ["Si", 0.5, 0.8333, 0.162], ["Si", 0.5, 0.3333, 0.162], ["Si", 0.6667, 0.6667, 0.162], ["Si", 0.8333, 0.0, 0.162], ["Si", 0.6667, 0.1667, 0.162], ["Si", 0.8333, 0.5, 0.162], ["Si", 0.0, 0.8333, 0.162], ["Si", 0.0, 0.3333, 0.162], ["C", 1.0, 0.5, 0.1754], ["C", 0.1667, 0.8333, 0.1754], ["C", 0.0, 0.0, 0.1754], ["C", 0.1667, 0.3333, 0.1754], ["C", 0.3333, 0.6667, 0.1754], ["C", 0.3333, 0.1667, 0.1754], ["C", 0.5, 0.5, 0.1754], ["C", 0.6667, 0.8333, 0.1754], ["C", 0.5, 1.0, 0.1754], ["C", 0.6667, 0.3333, 0.1754], ["C", 0.8333, 0.6667, 0.1754], ["C", 0.8333, 0.1667, 0.1754], ["Si", 1.0, 0.5, 0.216], ["Si", 0.1667, 0.8333, 0.216], ["Si", 0.0, 0.0, 0.216], ["Si", 0.1667, 0.3333, 0.216], ["Si", 0.3333, 0.6667, 0.216], ["Si", 0.3333, 0.1667, 0.216], ["Si", 0.5, 0.5, 0.216], ["Si", 0.6667, 0.8333, 0.216], ["Si", 0.5, 1.0, 0.216], ["Si", 0.6667, 0.3333, 0.216], ["Si", 0.8333, 0.6667, 0.216], ["Si", 0.8333, 0.1667, 0.216], ["C", 0.1667, 0.6667, 0.2295], ["C", 0.3333, 0.0, 0.2295], ["C", 0.1667, 0.1667, 0.2295], ["C", 0.3333, 0.5, 0.2295], ["C", 0.5, 0.8333, 0.2295], ["C", 0.5, 0.3333, 0.2295], ["C", 0.6667, 0.6667, 0.2295], ["C", 0.8333, 0.0, 0.2295], ["C", 0.6667, 0.1667, 0.2295], ["C", 0.8333, 0.5, 0.2295], ["C", 0.0, 0.8333, 0.2295], ["C", 0.0, 0.3333, 0.2295], ["H", 0.1667, 0.6667, 0.2524], ["H", 0.3333, 0.0, 0.2524], ["H", 0.1667, 0.1667, 0.2524], ["H", 0.3333, 0.5, 0.2524], ["H", 0.5, 0.8333, 0.2524], ["H", 0.5, 0.3333, 0.2524], ["H", 0.6667, 0.6667, 0.2524], ["H", 0.8333, 0.0, 0.2524], ["H", 0.6667, 0.1667, 0.2524], ["H", 0.8333, 0.5, 0.2524], ["H", 0.0, 0.8333, 0.2524], ["H", 0.0, 0.3333, 0.2524], ["Si", 0.351, 0.5067, 0.6373], ["O", 0.2695, 0.5007, 0.9202], ["Ga", 0.4899, 0.0131, 0.8974], ["O", 0.7739, 0.5384, 0.904], ["Ga", 0.0074, 0.9984, 0.6956], ["N", 0.6604, 0.0188, 0.7237], ["O", 0.8663, 0.8756, 0.6651], ["Ga", 0.1014, 0.5062, 0.9236], ["O", 0.4767, 0.9999, 0.9661], ["O", 0.4676, 0.9014, 0.6808], ["O", 0.1919, 0.1546, 0.7087], ["O", 0.3049, 0.63, 0.7108], ["Si", 0.3352, 0.0013, 0.9522], ["Ga", 0.5061, 0.8088, 0.8487], ["Si", 0.7632, 0.9808, 0.7467], ["Si", 0.7037, 0.1739, 0.8478], ["Ga", 0.8897, 0.4826, 0.7511], ["O", 0.8817, 0.5057, 0.7901], ["Ga", 0.1167, 0.5924, 0.6939], ["O", 0.3471, 0.2132, 0.7704], ["O", 0.7092, 0.8131, 0.7523], ["O", 0.8289, 0.1486, 0.867], ["Si", 0.371, 0.266, 0.8044], ["O", 0.1489, 0.9507, 0.6723], ["O", 0.6785, 0.8573, 0.9642], ["O", 0.9023, 0.07, 0.9113], ["O", 0.7452, 0.0189, 0.6694], ["Si", 0.1476, 0.9972, 0.8414], ["O", 0.3334, 0.1436, 0.9652], ["N", 0.0009, 0.486, 0.9601], ["O", 0.8237, 0.6718, 0.9643], ["O", 0.0117, 0.8876, 0.8217], ["Ga", 0.3148, 0.073, 0.6997], ["O", 0.2872, 0.119, 0.8236], ["Si", 0.617, 0.9248, 0.6916], ["O", 0.4863, 0.491, 0.6223], ["N", 0.189, 0.349, 0.6265], ["O", 0.6946, 0.2905, 0.704], ["Ga", 0.4027, 0.8273, 0.6457], ["O", 0.2166, 0.7339, 0.6659], ["Ga", 0.8196, 0.6972, 0.6783], ["N", 0.8917, 0.3319, 0.9139], ["O", 0.5415, 0.3597, 0.8122], ["Ga", 0.9114, 0.0023, 0.8723], ["O", 0.9197, 0.8056, 0.712], ["O", 0.4751, 0.5024, 0.9631], ["N", 0.3601, 0.6593, 0.6246], ["O", 0.568, 0.14, 0.8679], ["O", 0.3442, 0.0016, 0.9183], ["O", 0.9929, 0.4693, 0.6249], ["Si", 0.4685, 0.1462, 0.6379], ["Si", 0.6949, 0.1906, 0.7302], ["O", 0.8683, 0.2967, 0.7406], ["Ga", 0.842, 0.9965, 0.9483], ["O", 0.1914, 0.8571, 0.9651], ["O", 0.4507, 0.1502, 0.6718], ["N", 0.6251, 0.2993, 0.6252], ["Ga", 0.2273, 0.563, 0.7477], ["Ga", 0.2263, 0.7592, 0.8683], ["N", 0.5267, 0.6614, 0.8331], ["O", 0.0149, 0.1373, 0.665], ["N", 0.3225, 0.6459, 0.7814], ["O", 0.9452, 0.7603, 0.7652], ["Ga", 0.0077, 0.2711, 0.7188], ["Ga", 0.652, 0.4681, 0.6416], ["Si", 0.6232, 0.0476, 0.7972], ["O", 0.4515, 0.5114, 0.7276], ["O", 0.9688, 0.6608, 0.6705], ["Ga", 0.747, 0.5177, 0.9416], ["O", 0.9993, 0.0127, 0.9652], ["Ga", 0.967, 0.7188, 0.8026], ["N", 0.6564, 0.513, 0.6801], ["Ga", 0.3168, 0.3082, 0.7349], ["Ga", 0.0101, 0.3284, 0.6453], ["O", 0.8014, 0.3656, 0.852], ["Ga", 0.731, 0.4148, 0.8162], ["Si", 0.4383, 0.6028, 0.7015], ["O", 0.704, 0.8707, 0.6227], ["O", 0.6339, 0.9914, 0.8317], ["Si", 0.847, 0.3289, 0.9504], ["N", 0.0721, 0.6042, 0.734], ["N", 0.2839, 0.957, 0.7323], ["O", 0.796, 0.6358, 0.6239], ["O", 0.9913, 0.0105, 0.6207], ["N", 0.4452, 0.9584, 0.7896], ["O", 0.3092, 0.7475, 0.8324], ["O", 0.8631, 0.1577, 0.6241], ["Ga", 0.3887, 0.5577, 0.806], ["O", 0.4168, 0.8264, 0.8821], ["O", 0.1689, 0.3642, 0.7417], ["Si", 0.8423, 0.9931, 0.644], ["O", 0.1354, 0.8233, 0.6227], ["O", 0.8075, 0.6124, 0.8301], ["O", 0.3764, 0.5104, 0.6714], ["O", 0.7349, 0.5116, 0.7351], ["O", 0.0319, 0.3893, 0.685], ["O", 0.2974, 0.3659, 0.8068], ["Si", 0.6264, 0.3987, 0.7078], ["Ga", 0.1208, 0.7992, 0.7461], ["N", 0.6981, 0.3401, 0.9605], ["O", 0.5896, 0.7569, 0.6966], ["Si", 0.8151, 0.1566, 0.9022], ["O", 0.3349, 0.6466, 0.9664], ["O", 0.7, 0.2122, 0.8127], ["O", 0.4646, 0.2817, 0.7188], ["O", 0.7482, 0.0414, 0.7782], ["O", 0.1597, 0.7752, 0.7887], ["O", 0.8403, 0.1788, 0.9649], ["O", 0.0914, 0.0867, 0.8613], ["Ga", 0.7931, 0.7122, 0.7413], ["O", 0.6071, 0.1921, 0.7582], ["Si", 0.312, 0.7849, 0.7973], ["Ga", 0.8725, 0.4669, 0.8856], ["Ga", 0.7043, 0.6925, 0.8424], ["O", 0.6595, 0.0595, 0.9159], ["O", 0.752, 0.8344, 0.8688], ["Si", 0.111, 0.7969, 0.6566], ["Si", 0.325, 0.5003, 0.9524], ["Ga", 0.4059, 0.0696, 0.7613], ["O", 0.0824, 0.5966, 0.8891], ["Ga", 0.1647, 0.1541, 0.64], ["N", 0.3228, 0.1562, 0.6235], ["N", 0.4721, 0.997, 0.6243], ["O", 0.1915, 0.3529, 0.9667], ["O", 0.9239, 0.0707, 0.729], ["O", 0.1902, 0.9021, 0.8622]]}, "definitions": "The barrier for holes is the channel's valence edge less the insulator's, and that for electrons is the insulator's conduction edge less the channel's. By our own rule, the glass's valence edge passes over one filled level for every 20 anions, which in oxides usually puts it 0.2 to 0.7 eV under the highest, and with nitrogen can put it further. Its conduction edge passes over up to as many empty levels that are spread over fewer than ten atoms.", "run_times": ["r²SCAN and HSE06 on the channel's crystal (8 atoms): 8 s on 16 vCPUs (Intel Xeon).", "melt, quench and vibrations of the glass with PET-MAD, 6 runs (122 atoms): 2,170 to 2,430 s each on 4 vCPUs (AMD EPYC).", "r²SCAN relaxation of the glass in the DFT code, 6 runs (122 atoms): 213 to 1,553 s each on 16 vCPUs (AMD EPYC, Intel Xeon).", "levels of the glass in the DFT code, once with HSE06 and twice with dielectric-dependent PBE0, 6 runs (122 atoms): 435 to 657 s each on 16 vCPUs (AMD EPYC, Intel Xeon).", "melt and quench of the insulator on the channel with PET-MAD, 10 runs (294 atoms): 755 to 1,764 s each on 16 vCPUs (AMD EPYC, Intel Xeon).", "r²SCAN relaxation of the stack in the DFT code, 10 runs (390 atoms): 219 to 410 s each on 16 vCPUs (AMD EPYC, Intel Xeon)."]}